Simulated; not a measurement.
{"formula": "Ca4PrO(BO3)3", "space_group": "Cm", "property": "relaxed structure and ground state", "method": {"name": "RPBE", "program": "our DFT code", "in_general": "The crystal is relaxed with density functional theory in our DFT code, a plane-wave PAW code, using RPBE, a GGA functional, with spin. DFT starts from a learned potential's guess (PET-MAD or PET-OMat) where that lies near the starting structure, and from the starting structure too where the guess goes far. A few collinear magnetic orders are tried wherever a moment survives, and the relaxation keeps the starting symmetry unless such an order lowers it. All this is at 0 K, for perfectly ordered crystals, without zero-point energy, spin–orbit coupling, a Hubbard U or long-range dispersion forces.", "caveats": ["Holding 4f in the core can leave false steps in formation energy against La and Lu, which keep it in the valence. We haven't measured them in RPBE. A frozen 4f shell overstates the lanthanides' contraction. In our r²SCAN tests against measured cells, insulators' volumes were typically 2% too large with Pr or Nd and 1 to 2% too small with Dy to Tm, against 0.5% too large with Y, La or Lu.", "Pr's filled 4f level can really lie above the anions' bands, and narrow the gap greatly. Pr₂O₃'s measured optical gap is 3.9 eV (quoted by Boust et al., arXiv:2110.00400), while in our test HSE06 gave 5.3 with that shell frozen.", "Our PAW files hold the 4f electrons of Pr in the core, as those of a trivalent ion, so its 4f moments and levels are left out unless a method treats that shell by name."]}, "notes": ["Pr is calculated as trivalent, with its 4f electrons held in the core, so their moment and levels are left out. Its PAW file is pslibrary's, regenerated by Quantum ESPRESSO 7.5's atomic code with an added f projector that was set by agreement with VASP."], "structure": {"cell": {"a": 8.3, "b": 16.369, "c": 3.689, "beta": 101.56}, "sites": [["Ca", "4b", 0, 0.1139, 0], ["Ca", "4b", 0.1258, 0.32, 0.3385], ["Pr", "2a", 0.3549, 0, 0.6716], ["B", "2a", 0.7385, 0, 0.3765], ["B", "4b", 0.3083, 0.1962, 0.753], ["O", "2a", 0.1777, 0, 0.0896], ["O", "2a", 0.5665, 0, 0.2873], ["O", "4b", 0.1554, 0.8296, 0.5569], ["O", "4b", 0.3229, 0.4259, 0.421], ["O", "4b", 0.32, 0.2714, 0.9317], ["O", "4b", 0.448, 0.147, 0.7647]], "relaxed_in": "RPBE", "starting_structure": "a measured one from the Crystallography Open Database", "before_relaxation": {"space_group": "Cm", "cell": {"a": 8.177, "b": 16.157, "c": 3.629, "beta": 101.4}, "sites": [["Ca", "4b", 0, 0.1137, 0], ["Ca", "4b", 0.1243, 0.3187, 0.3302], ["Pr", "2a", 0.3552, 0, 0.6677], ["B", "2a", 0.7386, 0, 0.3763], ["B", "4b", 0.3105, 0.1943, 0.755], ["O", "2a", 0.1802, 0, 0.0821], ["O", "2a", 0.5646, 0, 0.2779], ["O", "4b", 0.1572, 0.8301, 0.5591], ["O", "4b", 0.3236, 0.4261, 0.4243], ["O", "4b", 0.3249, 0.2696, 0.948], ["O", "4b", 0.4513, 0.1459, 0.7547]]}}, "values": {"volume_Å3_per_atom": 13.64, "density_g_per_cm3": 3.34, "formation_energy_eV_per_atom": -2.812, "band_gap_eV": 4.4, "least_direct_gap_eV": 4.4, "magnetic_order_without_4f_moments": "none"}, "measured": ["Measured at an unlisted temperature: a = 8.177 Å, b = 16.157 Å, c = 3.629 Å and β = 101.40° (Yu et al., CrystEngComm, 2013; COD 7209847). The relaxed volume is 4.5% larger. In the measured cell, the relaxed fractional coordinates put every atom within 0.07 Å of its measured place."], "notes_on_the_results": {"notes": ["Relaxed Ca₄PrO(BO₃)₃: space group Cm, 18 atoms in the primitive cell, 13.64 Å³ per atom, 3.34 g/cm³", "Neighbours: Ca1 has 6 O at 2.36 to 2.46 Å [CaO₆ octahedron, angles 80 to 99°]. Ca2 has 8 O (6 at 2.36 to 2.57 and 2 at 2.99 to 3.07 Å). Pr has 6 O at 2.33 to 2.58 Å [PrO₆ octahedron, uneven bonds, angles 75 to 104°; 2 more O at 3.23 Å]. B1 and B2 have 3 O at 1.39 to 1.41 Å. O1 has 2 Pr at 2.33 and 2.35 Å and 2 Ca at 2.36 Å. O2 has 1 B at 1.40 Å, 2 Pr at 2.47 and 2.58 Å and 2 Ca at 2.99 Å. O3 and O4 have 1 B at 1.39 Å and 3 Ca at 2.36 to 2.57 Å. O5 has 1 B at 1.39 Å and 4 Ca (3 at 2.38 to 2.57 and 1 at 3.07 Å). O6 has 1 B at 1.41 Å, 2 Ca at 2.39 and 2.42 Å and 1 Pr at 2.53 Å. The shortest Ca–B distance is 2.79 Å, Ca–Ca 3.68 Å, Pr–Pr 3.69 Å and Ca–Pr 3.88 Å.", "Formation energy: −2.812 eV per atom, from fcc Ca (space group Fm-3m), double hcp Pr (space group P6_3/mmc), α-rhombohedral B (space group R-3m) and O₂ molecules.", "Holding 4f in the core can leave false steps in formation energy against La and Lu, which keep it in the valence. We haven't measured them in RPBE. A frozen 4f shell overstates the lanthanides' contraction. In our r²SCAN tests against measured cells, insulators' volumes were typically 2% too large with Pr or Nd and 1 to 2% too small with Dy to Tm, against 0.5% too large with Y, La or Lu. Pr's filled 4f level can really lie above the anions' bands, and narrow the gap greatly. Pr₂O₃'s measured optical gap is 3.9 eV (quoted by Boust et al., arXiv:2110.00400), while in our test HSE06 gave 5.3 with that shell frozen.", "Magnetism: no moments survive from a start with parallel spins. Pr's 4f moment is left out, since its 4f electrons are held in the core.", "Band gap (RPBE): 4.40 eV, direct, at Γ."]}, "run_times": {"this_calculation": ["The learned potential PET-OMat, first guess at the structure, which DFT may not use (18 atoms): 13 s on 4 vCPUs (AMD EPYC).", "Our DFT code, RPBE single point, 2 runs (18 atoms): 23 s (48 k-points, spin-polarised) and 43 s (160 k-points) on 4 vCPUs.", "Our DFT code, RPBE relaxation (18 atoms, 48 k-points, 9 steps): 65 s on 4 vCPUs (AMD EPYC).", "Our DFT code, RPBE single point with band energies (18 atoms, 40 k-points, bands at 94 k-points): 12 s on 16 vCPUs (AMD EPYC).", "Our DFT code, RPBE single point with band energies (18 atoms, 40 k-points, bands at 5 k-points): 10 s on 4 vCPUs (AMD EPYC).", "Together these used 13 vCPU-minutes."]}}